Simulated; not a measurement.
{"formula": "Mg3CrN4", "space_group": "Pmn2_1", "property": "Seebeck coefficient against doping and temperature", "of": {"carriers": "electrons"}, "method": {"name": "Boltzmann equation at a constant relaxation time, on r²SCAN's bands with spin–orbit coupling", "program": "The DFT code and BoltzTraP2 26.3.1", "known_error": "In our only tests with gaps over 1 eV in r²SCAN, on three oxides and TiCoSb, whose gaps reach 2.2 eV, it fell short of all 14 measured coefficients, typically by a third."}, "notes": ["BoltzTraP2 interpolated the bands from 169 k-points that symmetry leaves distinct, and misses further points near the edges by about 1 meV.", "Each mass is that of one parabolic band with as many electrons and the same conductivity or Seebeck coefficient.", "The values without an axis are for grains of all orientations side by side.", "While one sign of carrier conducts, the coefficient depends on how the relaxation time changes with energy, and not on its length. The second set of values has scattering in proportion to the density of states, which in doped crystals missed measurements by more, nearly always falling short, and sometimes had the wrong sign.", "Doping only moves the Fermi level in the static crystal's bands, which is crude at 10²¹ per cm³. Phonon drag and polarons are left out, and whether the crystal can be so doped or so heated isn't calculated.", "The remaining notes are on the crystal's structure and ground state.", "The gap in r²SCAN is typically 20 to 30% too narrow, by our tests."], "caution": "Some of these results are doubtful; see the notes after them.", "structure": {"cell": {"a": 6.556, "b": 5.678, "c": 5.147}, "sites": [["Mg", "2a", 0, 0.1525, 0], ["Mg", "4b", 0.247, 0.3282, 0.4983], ["Cr", "2a", 0, 0.8259, 0.4885], ["N", "2a", 0, 0.1176, 0.5916], ["N", "2a", 0, 0.8214, 0.1561], ["N", "4b", 0.2215, 0.6821, 0.5934]], "relaxed_in": "r²SCAN", "starting_structure": "a calculated one from the Alexandria database"}, "values": {"net_doping_per_cm3": [1e+18, 1e+19, 1e+20, 1e+21], "seebeck_coefficient_microvolt_per_K": {"300 K": [-733, -535, -338, -150], "600 K": [-799, -601, -403, -206], "900 K": [-830, -632, -433, -235]}, "seebeck_coefficient_with_scattering_by_density_of_states_microvolt_per_K": {"300 K": [-675, -477, -284, -117], "600 K": [-761, -563, -365, -172], "900 K": [-802, -603, -405, -209]}, "seebeck_coefficient_by_axis_microvolt_per_K": {"a": {"300 K": [-725, -527, -330, -140], "600 K": [-782, -584, -386, -187], "900 K": [-810, -612, -413, -214]}, "b": {"300 K": [-707, -509, -314, -149], "600 K": [-829, -630, -433, -246], "900 K": [-872, -674, -476, -280]}, "c": {"300 K": [-747, -549, -352, -160], "600 K": [-810, -611, -413, -215], "900 K": [-838, -640, -441, -242]}}, "conductivity_over_relaxation_time_1e18_per_ohm_m_s": {"300 K": [0.0083, 0.083, 0.82, 7.8], "600 K": [0.0067, 0.067, 0.66, 6.3], "900 K": [0.0053, 0.053, 0.53, 5.0]}, "conductivity_over_relaxation_time_by_axis_1e18_per_ohm_m_s": {"a": {"300 K": [0.012, 0.12, 1.2, 11], "600 K": [0.0088, 0.088, 0.88, 8.0], "900 K": [0.0064, 0.064, 0.64, 5.9]}, "b": {"300 K": [0.0021, 0.021, 0.2, 1.6], "600 K": [0.0017, 0.017, 0.17, 1.6], "900 K": [0.0016, 0.016, 0.16, 1.6]}, "c": {"300 K": [0.011, 0.11, 1.1, 11], "600 K": [0.0095, 0.095, 0.95, 9.2], "900 K": [0.0079, 0.078, 0.78, 7.5]}}, "fermi_level_above_the_conduction_band_bottom_eV": {"300 K": [-0.15, -0.09, -0.03, 0.04], "600 K": [-0.37, -0.25, -0.13, 0.0], "900 K": [-0.6, -0.42, -0.24, -0.05]}, "conductivity_mass_in_electron_masses": {"300 K": [3.4, 3.4, 3.4, 3.6], "600 K": [4.2, 4.2, 4.2, 4.5], "900 K": [5.3, 5.3, 5.4, 5.7]}, "seebeck_mass_in_electron_masses": {"300 K": [6.4, 6.4, 6.4, 6.1], "600 K": [5.3, 5.3, 5.3, 5.0], "900 K": [4.5, 4.5, 4.5, 4.3]}, "highest_power_factor_over_relaxation_time_1e10_W_per_m_K2_s": {"300 K": 18, "600 K": 27, "900 K": 28}, "doping_at_that_power_factor_per_cm3": {"300 K": 8e+20, "600 K": 1e+21, "900 K": 1e+21}, "seebeck_coefficient_at_that_power_factor_microvolt_per_K": {"300 K": -165, "600 K": -206, "900 K": -235}, "gap_of_these_bands_eV": 2.03}, "ground_state": {"method": "r²SCAN", "program": "dft", "energy_above_hull_meV_per_atom": 0, "magnetic_order": "none"}, "notes_on_the_results": {"notes": ["The bands have a gap of 2.03 eV, against a gap of 2.03 eV without spin–orbit coupling.", "Within 0.3 eV of their bottom, the conduction bands have minima at the zone-boundary point k = (0.5, 0.5, 0.5) (one valley, shared by 2 bands). Here k is in the reciprocal axes of the conventional cell. Valleys with a barrier of under 15 meV between them count as one.", "The highest power factor is sought among the dopings of 10¹⁷ to 10²¹ per cm³ that give the coefficient the carriers' own sign, and leave the Fermi level within 0.5 eV of the gap. At 600 and 900 K it is still rising at one of those limits."]}, "run_times": {"this_property": ["r²SCAN+SOC single point with band energies, 3 runs (16 atoms, 48 k-points): from 18 s (bands at 45 k-points) to 36 s (bands at 138 k-points) on 16 vCPUs, summing to 84 s.", "BoltzTraP2, band interpolation and Boltzmann transport (16 atoms, 22 bands, 169 irreducible k-points): 10 s on 4 vCPUs (AMD EPYC).", "BoltzTraP2, band interpolation and search for valleys (16 atoms, 22 bands, 169 irreducible k-points): 5 s on 4 vCPUs (AMD EPYC).", "Together these used 23 vCPU-minutes."]}}